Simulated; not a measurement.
{"formula": "BaPt2P2", "space_group": "P4/nmm", "property": "optical response and colour of a metal", "method": {"name": "r²SCAN", "program": "dft", "known_error": "In our tests on 21 metals, its reflectance near 633 nm missed the measured one by 4 percentage points in the median, but by 19 to 28 in copper, TiN and AuAl₂, and in an earlier test by 38 in VN."}, "notes": ["The spectrum is that of independent particles, without local fields or spin–orbit coupling. The free electrons' damping isn't calculated, but taken as 0.1 eV. The transitions between bands are smeared by 0.1 eV, and their lifetimes, which would smooth peaks and dips, are left out.", "A reflectance is a flat surface's at normal incidence, and the colour is that of its mirror reflection in daylight. They and ε are means over polarisations. The film is free-standing and has that mean ε, and the sunlight is AM1.5G. The sphere is far smaller than the wavelength, and a value for a range is a mean over photon energy. The dip is the lowest clear local minimum from 390 to 750 nm, and its place is only rough.", "The lowest plasmon is taken as the first energy at which ε₁ rises through zero with an ε₂ under 2, or under 5 if that zero is sharp. The strongest peak of energy loss can lie far higher. Over 8 eV ε₁ often grazes zero, so the plasmon can be many eV wide, and another zero could have counted. Its energy hasn't been tested against measurement."], "caution": "The crystal's structure or ground state is in some doubt; see the notes after the results.", "values": {"unscreened_plasma_energy_of_free_electrons_eV": 4.38, "least_unscreened_plasma_energy_over_polarisations_eV": 1.83, "polarisation_of_plasmon_and_onset": "across c", "lowest_plasmon_eV": 12.93, "interband_onset_eV": null, "reflectance_percent": {"450 nm": 41, "550 nm": 46, "633 nm": 46, "650 nm": 47}, "permittivity_at_633_nm": {"ε1": 0.75, "ε2": 12}, "dip_in_reflectance": {"wavelength_nm": 600, "reflectance_percent": 43}, "interband_ε2": {"0.5 eV": 31, "0.75 eV": 10, "1 eV": 6.8, "1.25 eV": 10, "1.5 eV": 16, "2 eV": 12, "3 eV": 7.2, "5 eV": 6.7}, "colour_CIELAB": {"L*": 73, "a*": -4, "b*": 5, "C*": 6}, "sunlight_absorbed_by_an_opaque_piece_percent": 49, "daylight_through_a_10_nm_film_percent": 33, "width_of_hyperbolic_range_eV": 0.32, "absorption_of_a_small_sphere_in_water_um2_per_um3": {"400 to 700 nm": 22, "700 to 1350 nm": 7.7}, "mean_interband_ε2_from_800_to_2500_nm": 12}, "structure": {"origin_choice": 2, "cell": {"a": 4.449, "c": 10.446}, "sites": [["Ba", "2c", 0.25, 0.25, 0.2558], ["Pt", "2a", 0.75, 0.25, 0], ["Pt", "2c", 0.25, 0.25, 0.5804], ["P", "2b", 0.75, 0.25, 0.5], ["P", "2c", 0.25, 0.25, 0.8994]], "relaxed_in": "r²SCAN", "starting_structure": "a guess, made by putting other elements into a known structure and scaling its cell"}, "ground_state": {"method": "r²SCAN", "program": "dft", "energy_above_hull_meV_per_atom": 163, "magnetic_order": "none"}, "notes_on_the_results": {"notes": ["The free electrons' plasma energy is 4.38 eV (5.2 across c and 1.8 along c). The plasmon is given for light polarised across c, where the crystal conducts best. That polarisation's ε₁ first rises through zero at 1.33 eV, but with an ε₂ of 8.2 that is too damped to count as a plasmon. The lowest zero that is sharp, or has little loss, is the plasmon at 12.93 eV.", "Up to 8 eV, the mean ε₂ of the transitions between bands has local peaks of 19 at 1.6 eV, 7.8 at 4.0 eV and 7.6 at 6.2 eV. For light polarised across c, the ε₂ of the transitions between bands is already over 1 at 0.3 eV, the lowest energy that is looked at, so no onset is given. A clear window, in which it stays under 1 just above the plasmon, is looked for only where the plasmon lies under 5 eV.", "At 633 nm, by axis, ε is −1.6 + 13i across c and 5.4 + 12i along c. Depending on the polarisation, it reflects 49% across c and 39% along c, a contrast of 10 points.", "Between 0.5 and 5 eV, a small sphere of it in water absorbs with its most prominent peak at 3.08 eV, where its cross-section for each volume is 33 μm² per μm³ and ε is −0.35 + 8.1i for the polarisation that absorbs most. By 5 eV that cross-section has risen further, to 41. The sphere's plasmon needs ε₁ near −3.5 and a small ε₂.", "From 0.85 eV to 1.17 eV the crystal is hyperbolic: ε₁ is negative for one polarisation and positive for another, and in both larger in size than ε₂. The loss matters least at 0.98 eV, where ε is −20 + 9.8i across c and 13 + 6.5i along c. Its lower end is set by the positive ε₁, and just beyond it ε is 7.6 + 8.2i along c. Its upper end is set by the negative ε₁, and just beyond it ε is −8.4 + 8.6i across c.", "The remaining notes are on the crystal's structure and ground state.", "The crystal's relaxation moved far from the starting structure."]}, "run_times": {"this_property": ["r²SCAN single point with independent-particle optics (10 atoms, 294 k-points, 147-point k-mesh for the optics, 148 bands, k·p interpolation between the k-points): 56 s on 4 vCPUs (AMD EPYC)."]}}